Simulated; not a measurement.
{"formula": "Ag2TeSe2S", "space_group": "Cmc2_1", "property": "phonon spectrum", "method": {"name": "harmonic phonons by finite displacements in r²SCAN+rVV10", "program": "Our DFT code for the forces and phonopy 4.13 for the interpolation, with our own scripts for the force constants and sums", "known_error": "In our tests of r²SCAN, 11 of 136 crystals with a measured structure had an imaginary mode, and in 7 crystals whose lowest mode was at 20i to 73i cm⁻¹, VASP's lay within 9 cm⁻¹ of it."}, "notes": ["The force constants are from frozen waves at 6 distinct wavevectors, on a superlattice that is at least 13 Å across.", "The LO–TO splitting is from Born charges and ε∞ found by perturbation theory in our DFT code with r²SCAN.", "The optical frequencies at Γ are without the shift of the longitudinal modes.", "The zone's boundary is listed only where a wave doubles the cell.", "The dispersion's lines are in the reciprocal axes of the conventional cell, and run from Γ up to the wave that doubles the primitive cell. A point with * is interpolated, which is least sure for the lowest branches, and can make a real mode imaginary. At ζ = 0 the longitudinal modes have their shift for that direction.", "A negative frequency is an imaginary one.", "Wavevectors q are in the reciprocal axes of the conventional cell.", "The values leave out spin–orbit coupling.", "The remaining notes are on the crystal's structure and ground state.", "r²SCAN+rVV10 puts Cu's and Ag's filled d levels too high, so such a compound's gap is typically 0.6 to 1.1 eV too narrow, and can close."], "caution": "Some of these results are doubtful; see the notes after them.", "structure": {"cell": {"a": 11.324, "b": 8.804, "c": 6.571}, "sites": [["Ag", "8b", 0.1424, 0.1488, 0], ["Te", "4a", 0, 0.2918, 0.4685], ["Se", "8b", 0.1824, 0.1361, 0.3963], ["S", "4a", 0, 0.3232, 0.8306]], "relaxed_in": "r²SCAN+rVV10", "starting_structure": "a calculated one from the Alexandria database"}, "values": {"has_imaginary_modes": true, "most_imaginary_frequency_cm-1": -27, "most_imaginary_at": "q = (1, 0, 0)", "highest_frequency_cm-1": 328, "optical_frequencies_at_gamma_cm-1": [25, 30, 33, 39, 39, 43, 48, 62, 63, 72, 73, 73, 80, 98, 113, 120, 124, 129, 139, 139, 145, 150, 158, 202, 209, 210, 215, 222, 224, 230, 230, 310, 319], "highest_longitudinal_frequency_at_gamma_cm-1": 328, "frequencies_at_zone_boundary_cm-1": {"q = (1, 0, 0)": [-27, 19, 24, 27, 29, 33, 34, 34, 41, 59, 59, 59, 64, 68, 85, 90, 96, 115, 120, 127, 127, 136, 142, 144, 147, 149, 204, 208, 210, 214, 221, 223, 231, 241, 313, 314], "q = (1/2, 1/2, 0)": [11, 24, 26, 29, 31, 34, 37, 38, 45, 53, 61, 64, 67, 69, 75, 82, 104, 106, 121, 123, 133, 134, 143, 144, 149, 152, 206, 208, 215, 215, 219, 228, 233, 234, 311, 315], "q = (0, 0, 1/2)": [19, 19, 29, 29, 34, 34, 38, 38, 50, 50, 56, 56, 67, 67, 75, 75, 99, 99, 120, 120, 141, 141, 151, 151, 155, 155, 203, 203, 208, 208, 228, 228, 230, 230, 319, 319], "q = (1, 0, 1/2)": [20, 20, 22, 22, 34, 34, 38, 38, 46, 46, 57, 57, 68, 68, 76, 76, 109, 109, 126, 126, 131, 131, 145, 145, 155, 155, 206, 206, 209, 209, 228, 228, 230, 230, 312, 312], "q = (1/2, 1/2, 1/2)": [23, 23, 33, 33, 33, 33, 41, 41, 44, 44, 54, 54, 71, 71, 76, 76, 100, 100, 126, 126, 132, 132, 149, 149, 155, 155, 205, 205, 211, 211, 226, 226, 231, 231, 312, 312]}, "dispersion_cm-1": {"(ζ, 0, 0)": {"ζ = 0": [0, 0, 0, 25, 30, 33, 39, 39, 43, 48, 63, 64, 72, 73, 79, 80, 98, 113, 120, 124, 129, 139, 140, 145, 150, 157, 202, 210, 214, 215, 222, 224, 230, 238, 310, 319], "ζ = 1/2*": [6, 19, 22, 25, 29, 32, 35, 37, 42, 45, 61, 65, 66, 71, 83, 88, 97, 114, 122, 122, 132, 134, 140, 147, 149, 153, 205, 206, 214, 215, 218, 226, 232, 239, 312, 316], "ζ = 1": [-27, 19, 24, 27, 29, 33, 34, 34, 41, 59, 59, 59, 64, 68, 85, 90, 96, 115, 120, 127, 127, 136, 142, 144, 147, 149, 204, 208, 210, 214, 221, 223, 231, 241, 313, 314]}, "(0, ζ, 0)": {"ζ = 0": [0, 0, 0, 25, 30, 33, 39, 39, 43, 51, 62, 63, 73, 73, 73, 80, 98, 113, 120, 124, 129, 139, 141, 145, 150, 157, 202, 209, 210, 215, 224, 228, 230, 230, 310, 321], "ζ = 1/2*": [7, 10, 28, 30, 33, 35, 36, 37, 46, 55, 61, 63, 65, 70, 72, 83, 103, 106, 120, 126, 128, 138, 141, 146, 147, 152, 204, 211, 211, 215, 222, 226, 232, 236, 310, 317], "ζ = 1": [-27, 19, 24, 27, 29, 33, 34, 34, 41, 59, 59, 59, 64, 68, 85, 90, 96, 115, 120, 127, 127, 136, 142, 144, 147, 149, 204, 208, 210, 214, 221, 223, 231, 241, 313, 314]}, "(0, 0, ζ)": {"ζ = 0": [0, 0, 0, 25, 30, 33, 39, 39, 43, 48, 62, 63, 72, 73, 73, 80, 99, 113, 120, 129, 132, 139, 139, 145, 150, 158, 202, 209, 210, 215, 222, 224, 230, 232, 319, 328], "ζ = 1/4*": [8, 17, 25, 28, 30, 35, 37, 42, 43, 51, 54, 56, 72, 74, 74, 75, 98, 108, 119, 123, 136, 140, 146, 148, 152, 157, 202, 207, 209, 212, 224, 226, 230, 231, 318, 324], "ζ = 1/2": [19, 19, 29, 29, 34, 34, 38, 38, 50, 50, 56, 56, 67, 67, 75, 75, 99, 99, 120, 120, 141, 141, 151, 151, 155, 155, 203, 203, 208, 208, 228, 228, 230, 230, 319, 319]}}, "density_of_states": {"bin_width_cm-1": 20, "percent_of_modes": [3, 18, 10, 11, 3, 5, 11, 11, 0, 0, 12, 11, 0, 0, 0, 5, 0], "percent_imaginary": 0.3}, "mean_frequency_cm-1": null, "zero_point_energy_meV_per_atom": null, "vibrational_entropy_J_per_K_mol_atoms": null, "isochoric_heat_capacity_J_per_K_mol_atoms": null}, "ground_state": {"method": "r²SCAN+rVV10", "program": "our DFT code", "energy_above_hull_meV_per_atom": 63, "magnetic_order": "none"}, "notes_on_the_results": {"notes": ["There are imaginary modes at 1 of the 6 wavevectors that were calculated. The lowest calculated mode is 27i cm⁻¹ at the zone-boundary point q = (1, 0, 0). It has 34% of its kinetic energy on Se, 32% on Te and 26% on Ag. So the crystal would distort at 0 K, unless zero-point motion prevents it. Heat can make such a structure stable, which harmonic phonons can't show.", "The sums over the modes don't count as values, since they need every mode to be real. With every imaginary mode, which is 0.3% of all, taken as a real one of the same size, the sums over the zone give a mean frequency of 123 cm⁻¹, a zero-point energy of 22.9 meV per atom, and at 298 K an entropy of 45.8 and a heat capacity of 23.9 J/(K·mol of atoms). The lowest gap in the spectrum runs from 90 to 96 cm⁻¹.", "The remaining notes are on the crystal's structure and ground state.", "Another structure of this formula, one from OQMD in space group Cc, lies 60 meV per atom below the crystal."]}, "run_times": {"this_property": ["Our DFT code, r²SCAN+rVV10 single point (12 atoms, 128 k-points): 33 s on 4 vCPUs (AMD EPYC).", "Our DFT code, r²SCAN+rVV10 single point, 86 runs: from 15 s (12 atoms, 128 k-points) to 1.7 min (24 atoms, 64 k-points) on 16 vCPUs, summing to 66 min.", "Our DFT code, r²SCAN DFPT permittivity and Born charges with their ground state (12 atoms, 72 k-points, further k-points of its own for the field's response): 70 s on 16 vCPUs (Intel Xeon).", "phonopy, phonon spectrum and thermal properties from given force constants (12 atoms): 3 s on 4 vCPUs (AMD EPYC).", "phonopy, phonon density of states from given force constants (12 atoms): 2 s on 4 vCPUs (AMD EPYC).", "phonopy, phonon dispersion from given force constants (12 atoms): 2 s on 4 vCPUs (AMD EPYC).", "Together these used 18 vCPU-hours."]}}